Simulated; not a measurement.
{"formula": "Y3Cu4Sn2Si2", "space_group": "Immm", "property": "plasma frequency and Fermi velocity", "method": {"name": "r²SCAN", "program": "The DFT code and BoltzTraP2 26.3.1", "known_error": "In our tests on 28 metals, its plasma frequencies missed the measured ones by 13% in the median and were mostly too high, most of all in the magnets Fe and FeSn, at 1.7 and 2.6 times the measured."}, "notes": ["BoltzTraP2 interpolated the bands from 454 irreducible k-points. The sums over the Fermi surface are at 300 K, without spin–orbit coupling. The plasma frequency is Drude's, unscreened. All electrons are taken to have one mean free path λ, which isn't calculated. Correlations that make electrons heavier are left out."], "values": {"plasma_frequency_eV": 2.99, "rms_fermi_velocity_1e5_m_per_s": 5.5, "resistivity_times_mean_free_path_1e-16_ohm_m2": 32.9, "lowest_plasma_frequency_eV": 2.29, "highest_plasma_frequency_eV": 3.96, "resistivity_times_mean_free_path_along_best_axis_1e-16_ohm_m2": 20.3, "resistivity_times_mean_free_path_along_worst_axis_1e-16_ohm_m2": 53.9}, "structure": {"cell": {"a": 4.318, "b": 6.625, "c": 14.322}, "sites": [["Y", "2a", 0, 0, 0], ["Y", "4j", 0.5, 0, 0.3747], ["Cu", "8l", 0, 0.3122, 0.3471], ["Sn", "4i", 0, 0, 0.2181], ["Si", "4h", 0, 0.1816, 0.5]], "relaxed_in": "r²SCAN", "starting_structure": "a calculated one from the Open Quantum Materials Database"}, "ground_state": {"method": "r²SCAN", "program": "dft", "energy_above_hull_meV_per_atom": 17, "magnetic_order": "none"}, "notes_on_the_results": {"notes": ["The plasma frequency is 3.96 eV along a, 2.43 along b and 2.29 along c, with a root mean square of 2.99. On their own k-mesh, these sums have 0.21 states per eV and atom at the Fermi level.", "The resistivity times λ is 20.3 × 10⁻¹⁶ Ω m² along a, 42.8 along b and 53.9 along c, with a harmonic mean of 32.9."]}, "run_times": {"this_property": ["r²SCAN single point with band energies, 5 runs (11 atoms, 240 k-points): from 10 s (bands at 77 k-points) to 26 s (bands at 320 k-points) on 16 vCPUs (AMD EPYC), summing to 89 s.", "BoltzTraP2, band interpolation and Boltzmann transport, 3 runs (11 atoms, 4 bands): from 3 s (77 irreducible k-points) to 4 s (454 irreducible k-points) on 4 vCPUs (AMD EPYC), summing to 11 s.", "Together these used 24 vCPU-minutes."]}}